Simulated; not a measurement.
{"formula": "NaZn2AlSe4", "space_group": "I-42m", "property": "orbital make-up of the electronic states", "method": {"name": "r²SCAN+rVV10, with Löwdin's projections of the states", "program": "our DFT code", "known_error": "In our tests on 61 crystals, our DFT code and VASP agreed within 0.05 eV on a centre and 1 point on a share nine times in ten, but another choice of orbitals often changes a share by 10 to 60% of itself, and typically moves a centre by 0.1 eV, or by 0.3 for an early metal's d and 0.7 for a metal's p."}, "notes": ["Our DFT code projects the states on free atoms' orbitals, made orthogonal by Löwdin's method, and our own script averages over energy, so counts and shares are approximate.", "A shell's centre is the mean energy of the middle 80% of its filled states, over all its element's atoms, and its marks are the means around their 10% and 90% points. Its count includes its share of the bonds, so a formally empty shell has one too.", "In our tests against measurement (in arXiv:1505.05245 and arXiv:2007.11150), r²SCAN put the d states of Zn and Cd 1.6 to 3.2 eV too high.", "Energies are from the valence-band top, and states are counted down to −17 eV. A shell may have gaps between its marks, so its centre is a mean and needn't be a level. Weight in a distant band can pull a mark far out, and the centre too.", "The shares of the highest filled and the lowest empty state are means over any states that are degenerate with them. Those within 0.3 eV can differ, since a flatter band nearby can outweigh that state.", "These states are calculated without spin–orbit coupling, which would split Se 4p.", "The remaining notes are on the crystal's structure and ground state.", "The gap in r²SCAN+rVV10 is typically 20 to 30% too narrow, by our tests."], "caution": "Some of these results are doubtful; see the notes after them.", "values": {"filled_shells": {"Zn 3d": {"electrons_per_atom": 10.0, "centre_eV": -6.15, "lower_mark_eV": -6.3, "upper_mark_eV": -5.8}, "Al 3p": {"electrons_per_atom": 1.7, "centre_eV": null, "lower_mark_eV": null, "upper_mark_eV": -1.5}, "Se 4p": {"electrons_per_atom": 5.0, "centre_eV": -1.93, "lower_mark_eV": -4.6, "upper_mark_eV": -0.4}}, "shares_within_0.3_eV_of_the_valence_band_top_percent": {"Se 4p": 95, "Zn 3d": 3, "the rest": 2}, "shares_within_0.3_eV_of_the_conduction_band_bottom_percent": {"Se 4p": 11, "the rest": 88}, "shares_of_the_highest_filled_state_percent": {"Se 4p": 94, "Zn 3d": 4, "the rest": 2}, "shares_of_the_lowest_empty_state_percent": {"Se 4p": 6, "the rest": 94}}, "structure": {"cell": {"a": 5.963, "c": 10.886}, "sites": [["Na", "2a", 0, 0, 0], ["Zn", "4d", 0, 0.5, 0.25], ["Al", "2b", 0, 0, 0.5], ["Se", "8i", 0.2257, 0.2257, 0.3683]], "relaxed_in": "r²SCAN+rVV10", "starting_structure": "a calculated one from the Alexandria database"}, "ground_state": {"method": "r²SCAN+rVV10", "program": "our DFT code", "energy_above_hull_meV_per_atom": 55, "magnetic_order": "none"}, "notes_on_the_results": {"notes": ["Part of Al 3p lies far down, among the s bands, which pull its lower mark down to −12.3 eV, and can pull its centre too, which comes out at −5.79 eV, so neither is given as a value.", "The rest of the states lies in shells that aren't named, such as most elements' outer s, or in no orbital, as between the atoms. At the conduction-band bottom it is so large that the named shells are a poor description. Most metals' empty p shells aren't projected on, so their neighbours' counts and shares take in part of that weight."]}, "run_times": {"this_property": ["Our DFT code, r²SCAN+rVV10 single point with density of states (8 atoms, 5×5×5 k-mesh, 11×11×11 k-mesh for the density of states): 67 s on 16 vCPUs (Intel Xeon)."]}}